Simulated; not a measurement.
{"formula": "RbSiH3", "space_group": "P2_1/m", "property": "band gap under pressure", "method": {"name": "r²SCAN, from cells of slightly less and more volume with the shape and atoms relaxed, at 0 K", "program": "dft", "known_error": "In our tests of r²SCAN on nine mostly stiff crystals without moments, the gap's dE/d ln V was on average 1.0 eV from the measured one and its dE/dP 7 meV per GPa, though a soft crystal's error per GPa can be many times that."}, "notes": ["The remaining notes are on the crystal's structure and ground state.", "The gap in r²SCAN is typically 20 to 30% too narrow, by our tests."], "values": {"gap_slope_with_pressure_meV_per_GPa": -168, "gap_slope_with_log_volume_eV": 1.97, "least_direct_gap_slope_with_log_volume_eV": 2.05, "hydrostatic_bulk_modulus_GPa": 11.7}, "structure": {"cell": {"a": 4.946, "b": 5.512, "c": 7.106, "beta": 109.05}, "sites": [["Rb", "2e", 0.1119, 0.25, 0.2481], ["Si", "2e", 0.4293, 0.25, 0.8165], ["H", "2e", 0.131, 0.25, 0.838], ["H", "4f", 0.3535, 0.0463, 0.6589]], "relaxed_in": "r²SCAN", "starting_structure": "a calculated one from the Open Quantum Materials Database"}, "ground_state": {"method": "r²SCAN", "program": "dft", "energy_above_hull_meV_per_atom": 42, "band_gap_eV": 2.29, "magnetic_order": "none"}, "notes_on_the_results": {"notes": ["With 2% less and more volume (steps of 0.02 in ln V), and the shape and atoms relaxed, the pressure changes by +0.25 and −0.22 GPa, which is a bulk modulus of 11.7 GPa. Each 1% of volume changes a by 0.28%, b by 0.37% and c by 0.38%, and the angles too.", "The r²SCAN gap changes by −39 meV when squeezed and by +39 meV when stretched, so dE/d ln V is 1.97 eV and dE/dP is −167.9 meV per GPa.", "The least direct gap changes by −41 meV when squeezed and by +40 meV when stretched, so its dE/d ln V is 2.05 eV and its dE/dP is −174.7 meV per GPa."]}, "run_times": {"this_property": ["r²SCAN relaxation in a fixed cell, 7 runs (10 atoms, 200 k-points): from 5 s (1 step) to 11 s (4 steps) on 16 vCPUs (AMD EPYC), summing to 54 s.", "r²SCAN single point with band energies, 3 runs (10 atoms, bands at 57 k-points): from 10 s (60 k-points) to 12 s (48 k-points) on 4 vCPUs (AMD EPYC), summing to 32 s.", "Together these used 17 vCPU-minutes."]}}